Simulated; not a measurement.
{"formula": "Mg2Pb", "space_group": "Fm-3m", "property": "relaxed structure and ground state", "method": {"name": "PBEsol", "program": "dft", "in_general": "The crystal is relaxed with density functional theory in a plane-wave PAW code, using PBEsol, a GGA functional, with spin. DFT starts from a learned potential's guess (PET-MAD or PET-OMat) where that lies near the starting structure, and from the starting structure too where the guess goes far. A few collinear magnetic orders are tried wherever a moment survives, and the relaxation keeps the starting symmetry unless such an order lowers it. All this is at 0 K, for perfectly ordered crystals, without zero-point energy, spin–orbit coupling, a Hubbard U or long-range dispersion forces."}, "values": {"volume_Å3_per_atom": 26.63, "density_g_per_cm3": 5.32, "formation_energy_eV_per_atom": -0.085, "band_gap_eV": 0.0, "magnetic_order": "none"}, "structure": {"cell": {"a": 6.836}, "sites": [["Mg", "8c", 0.25, 0.25, 0.25], ["Pb", "4a", 0, 0, 0]], "relaxed_in": "PBEsol", "starting_structure": "a measured one from the Crystallography Open Database", "before_relaxation": {"space_group": "Fm-3m", "cell": {"a": 6.815}, "sites": [["Mg", "8c", 0.25, 0.25, 0.25], ["Pb", "4a", 0, 0, 0]]}}, "measured": ["Measured at an unlisted temperature: a = 6.815 Å (Fässler and Kronseder, Zeitschrift für Kristallographie - New Crystal Structures 214, 438, 1999; COD 8101623). The relaxed volume is 0.9% larger."], "notes_on_the_results": {"notes": ["Relaxed Mg₂Pb: space group Fm-3m, 3 atoms in the primitive cell, 26.63 Å³ per atom, 5.32 g/cm³", "Neighbours: Mg has 4 Pb at 2.96 Å and 6 Mg at 3.42 Å. Pb has 8 Mg at 2.96 Å [cube].", "Formation energy: −0.085 eV per atom, from hcp Mg (space group P6_3/mmc) and fcc Pb (space group Fm-3m).", "Magnetism: no moments survive from a start with parallel spins.", "Band gap (PBEsol): none, as the valence and conduction bands overlap, by at least 0.10 eV. The density of states at the Fermi level, averaged over about 0.1 eV, is 0.09 per eV per atom."]}, "run_times": {"this_calculation": ["PBEsol single point, 3 runs (3 atoms): from 4 s (432 k-points, spin-polarised, light settings) to 7 s (5×5×5 k-mesh, spin-polarised) on 4 vCPUs (Intel Xeon), summing to 15 s.", "PBEsol relaxation, 2 runs (3 atoms, 3 steps): 2 s (8×8×8 k-mesh) and 26 s (14×14×14 k-mesh) on 4 vCPUs (Intel Xeon).", "PBEsol single point with band energies, 3 runs (3 atoms, 8×8×8 k-mesh): from 1 s (bands at 19 k-points) to 4 s (bands at 298 k-points) on 4 vCPUs (Intel Xeon), summing to 7 s.", "Together these used 3.3 vCPU-minutes."]}}